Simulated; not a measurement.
{"material": "amorphous Be₀.₈La₀.₂O₁.₁ on GaN", "family": "amorphous insulators on GaN and silicon carbide", "design": {"channel": "GaN", "host": "Be", "guest": "La", "share": 0.2, "nitrogen": 0}, "what": "one periodic stack of amorphous Be₀.₈La₀.₂O₁.₁ and GaN(0001), with two interfaces", "formula": "Be56Ga120La14H18N120O86", "method": "Quenched from the melt with the learned potential PET-MAD, and partly relaxed in r²SCAN with the channel's inner planes held. The barriers use this stack's line-up, HSE06 edges for the channel, and dielectric-dependent PBE0 edges for the vibrating glass. The channel is two mirrored halves, whose backs are capped with hydrogen and face each other across a gap.", "check_against_measurements": {"summary": "Barriers for holes were compared with 18 photoemission values from three groups, mostly of simple oxides on GaN. A change of insulator within one group's values was 0.63 eV off, against 1.03 eV for predicting no change, but among the metal oxides alone it was hardly better than predicting no change. Barriers for electrons failed the same check (1.6 eV off, no better than no change), and oxynitrides, the interface's own dipole and the other properties are unchecked.", "properties": {"barrier for holes": {"bar": "missed, with an error in a change of 0.63 eV, where 0.5 was allowed and predicting no change gives 1.03", "least_change_taken_as_resolved": "0.65 eV"}}, "failed": {"barrier for electrons": "an error in a change of 1.63 eV, against a bar of 0.50 and 1.60 for predicting no change"}}, "known_limit": "Against 12 measured cases on GaN and SiC, ten of this method's conduction edges were within about 0.8 eV, as often high as low. MgO's was about 3 eV too low, and that of an oxide of Al and Ti 1.5 eV too high. So a change in the barrier for electrons between insulators was no better than predicting none.", "caveats": ["By our own rule, a cell is partly crystallised if its cations' strongest Bragg peak is over half a perfect crystal's. Glassy ones have 0.15 to 0.4 of it, and some lie between.", "The hybrid's gaps of these glasses can miss those of real films by about 2 eV either way. Silica's is 9.9 eV against a measured 8.9 (Afanas'ev and Stesmans, 2000), and MgO's barriers on GaN are 2.3 eV for holes and 0.1 for electrons, against a measured 1.2 and 2.8 (Supardan and colleagues, 2019)."], "quench_ps": 14.7, "partly_crystallised": false, "strongest_bragg_peak_of_the_cations": 0.164, "barriers_ev": {"electrons": 2.359, "holes": 1.538}, "r2scan_gap_at_one_k_point_ev": 2.429, "largest_force_left_ev_angstrom": 0.28, "structure_from_learned_potential": {"lattice_angstrom": [[9.567, 5.524, 0.0], [-9.567, 5.524, 0.0], [0.0, 0.0, 46.316]], "sites_fractional": [["Ga", 0.9902, 0.4979, 0.6079], ["Ga", 0.1653, 0.8354, 0.6039], ["Ga", 0.0075, 0.003, 0.6069], ["Ga", 0.1689, 0.3419, 0.6054], ["Ga", 0.3326, 0.6666, 0.6037], ["Ga", 0.3367, 0.1697, 0.6022], ["Ga", 0.4994, 0.5052, 0.6049], ["Ga", 0.6612, 0.8342, 0.6049], ["Ga", 0.4951, 0.0014, 0.6046], ["Ga", 0.6665, 0.3348, 0.6058], ["Ga", 0.8282, 0.6712, 0.6058], ["Ga", 0.8279, 0.1612, 0.6106], ["N", 0.1612, 0.6637, 0.5931], ["N", 0.3305, 1.0, 0.5897], ["N", 0.1682, 0.1723, 0.5921], ["N", 0.3339, 0.5031, 0.59], ["N", 0.497, 0.8365, 0.5908], ["N", 0.5031, 0.3399, 0.5914], ["N", 0.6634, 0.6701, 0.5906], ["N", 0.836, 0.0001, 0.594], ["N", 0.6665, 0.1671, 0.593], ["N", 0.8295, 0.5036, 0.5923], ["N", 0.9984, 0.8342, 0.5918], ["N", 0.9935, 0.3311, 0.5943], ["Ga", 0.1654, 0.6656, 0.5501], ["Ga", 0.3333, 0.9996, 0.5485], ["Ga", 0.1662, 0.1673, 0.5497], ["Ga", 0.3337, 0.5001, 0.5488], ["Ga", 0.4999, 0.8337, 0.5491], ["Ga", 0.5014, 0.3351, 0.5493], ["Ga", 0.6663, 0.667, 0.5493], ["Ga", 0.834, 0.0006, 0.5508], ["Ga", 0.6675, 0.1668, 0.5504], ["Ga", 0.833, 0.5007, 0.5501], ["Ga", 0.9993, 0.8335, 0.5497], ["Ga", 0.9983, 0.3326, 0.551], ["N", 0.0, 0.5, 0.5359], ["N", 0.1667, 0.8333, 0.5359], ["N", 0.0, 0.0, 0.5359], ["N", 0.1667, 0.3333, 0.5359], ["N", 0.3333, 0.6667, 0.5359], ["N", 0.3333, 0.1667, 0.5359], ["N", 0.5, 0.5, 0.5359], ["N", 0.6667, 0.8333, 0.5359], ["N", 0.5, 0.0, 0.5359], ["N", 0.6667, 0.3333, 0.5359], ["N", 0.8333, 0.6667, 0.5359], ["N", 0.8333, 0.1667, 0.5359], ["Ga", 0.0, 0.5, 0.4936], ["Ga", 0.1667, 0.8333, 0.4936], ["Ga", 0.0, 0.0, 0.4936], ["Ga", 0.1667, 0.3333, 0.4936], ["Ga", 0.3333, 0.6667, 0.4936], ["Ga", 0.3333, 0.1667, 0.4936], ["Ga", 0.5, 0.5, 0.4936], ["Ga", 0.6667, 0.8333, 0.4936], ["Ga", 0.5, 0.0, 0.4936], ["Ga", 0.6667, 0.3333, 0.4936], ["Ga", 0.8333, 0.6667, 0.4936], ["Ga", 0.8333, 0.1667, 0.4936], ["N", 0.1667, 0.6667, 0.4798], ["N", 0.3333, 1.0, 0.4798], ["N", 0.1667, 0.1667, 0.4798], ["N", 0.3333, 0.5, 0.4798], ["N", 0.5, 0.8333, 0.4798], ["N", 0.5, 0.3333, 0.4798], ["N", 0.6667, 0.6667, 0.4798], ["N", 0.8333, 1.0, 0.4798], ["N", 0.6667, 0.1667, 0.4798], ["N", 0.8333, 0.5, 0.4798], ["N", 0.0, 0.8333, 0.4798], ["N", 1.0, 0.3333, 0.4798], ["Ga", 0.1667, 0.6667, 0.4376], ["Ga", 0.3333, 1.0, 0.4376], ["Ga", 0.1667, 0.1667, 0.4376], ["Ga", 0.3333, 0.5, 0.4376], ["Ga", 0.5, 0.8333, 0.4376], ["Ga", 0.5, 0.3333, 0.4376], ["Ga", 0.6667, 0.6667, 0.4376], ["Ga", 0.8333, 1.0, 0.4376], ["Ga", 0.6667, 0.1667, 0.4376], ["Ga", 0.8333, 0.5, 0.4376], ["Ga", 0.0, 0.8333, 0.4376], ["Ga", 1.0, 0.3333, 0.4376], ["N", 0.0, 0.5, 0.4237], ["N", 0.1667, 0.8333, 0.4237], ["N", 0.0, 0.0, 0.4237], ["N", 0.1667, 0.3333, 0.4237], ["N", 0.3333, 0.6667, 0.4237], ["N", 0.3333, 0.1667, 0.4237], ["N", 0.5, 0.5, 0.4237], ["N", 0.6667, 0.8333, 0.4237], ["N", 0.5, 0.0, 0.4237], ["N", 0.6667, 0.3333, 0.4237], ["N", 0.8333, 0.6667, 0.4237], ["N", 0.8333, 0.1667, 0.4237], ["Ga", 0.0, 0.5, 0.3815], ["Ga", 0.1667, 0.8333, 0.3815], ["Ga", 0.0, 0.0, 0.3815], ["Ga", 0.1667, 0.3333, 0.3815], ["Ga", 0.3333, 0.6667, 0.3815], ["Ga", 0.3333, 0.1667, 0.3815], ["Ga", 0.5, 0.5, 0.3815], ["Ga", 0.6667, 0.8333, 0.3815], ["Ga", 0.5, 0.0, 0.3815], ["Ga", 0.6667, 0.3333, 0.3815], ["Ga", 0.8333, 0.6667, 0.3815], ["Ga", 0.8333, 0.1667, 0.3815], ["N", 0.1667, 0.6667, 0.3677], ["N", 0.3333, 1.0, 0.3677], ["N", 0.1667, 0.1667, 0.3677], ["N", 0.3333, 0.5, 0.3677], ["N", 0.5, 0.8333, 0.3677], ["N", 0.5, 0.3333, 0.3677], ["N", 0.6667, 0.6667, 0.3677], ["N", 0.8333, 1.0, 0.3677], ["N", 0.6667, 0.1667, 0.3677], ["N", 0.8333, 0.5, 0.3677], ["N", 0.0, 0.8333, 0.3677], ["N", 1.0, 0.3333, 0.3677], ["H", 0.3333, 1.0, 0.3456], ["H", 0.1667, 0.1667, 0.3456], ["H", 0.3333, 0.5, 0.3456], ["H", 0.5, 0.8333, 0.3456], ["H", 0.6667, 0.6667, 0.3456], ["H", 0.6667, 0.1667, 0.3456], ["H", 0.8333, 0.5, 0.3456], ["H", 0.0, 0.8333, 0.3456], ["H", 1.0, 0.3333, 0.3456], ["Ga", 0.0065, 0.4927, 0.0018], ["Ga", 0.1775, 0.8234, 0.9974], ["Ga", 0.007, 0.9951, 0.0007], ["Ga", 0.17, 0.3271, 0.002], ["Ga", 0.3367, 0.6572, 0.0009], ["Ga", 0.3365, 0.1613, 0.0006], ["Ga", 0.5015, 0.4913, 0.0022], ["Ga", 0.6808, 0.8335, 0.001], ["Ga", 0.506, 0.9973, 0.0], ["Ga", 0.6646, 0.323, 0.9985], ["Ga", 0.8322, 0.6538, 0.9957], ["Ga", 0.8408, 0.1646, 0.0002], ["N", 0.1724, 0.6597, 0.0152], ["N", 0.3365, 0.994, 0.013], ["N", 0.1705, 0.1609, 0.0147], ["N", 0.3367, 0.4918, 0.0156], ["N", 0.5068, 0.829, 0.0128], ["N", 0.503, 0.3259, 0.0148], ["N", 0.6719, 0.661, 0.0129], ["N", 0.8425, 0.9998, 0.0147], ["N", 0.673, 0.1634, 0.0139], ["N", 0.834, 0.4917, 0.0119], ["N", 0.0026, 0.8215, 0.0106], ["N", 0.0045, 0.3276, 0.0155], ["Ga", 0.1676, 0.6663, 0.0564], ["Ga", 0.3334, 0.9988, 0.0555], ["Ga", 0.1672, 0.1661, 0.0565], ["Ga", 0.3335, 0.4991, 0.0569], ["Ga", 0.5008, 0.8329, 0.0556], ["Ga", 0.5005, 0.332, 0.0564], ["Ga", 0.668, 0.666, 0.0557], ["Ga", 0.8348, 0.0008, 0.0564], ["Ga", 0.6678, 0.1669, 0.0558], ["Ga", 0.8328, 0.499, 0.055], ["Ga", 0.0001, 0.8304, 0.0546], ["Ga", 0.0004, 0.3326, 0.0568], ["N", 0.0, 0.5, 0.0699], ["N", 0.1667, 0.8333, 0.0699], ["N", 0.0, 0.0, 0.0699], ["N", 0.1667, 0.3333, 0.0699], ["N", 0.3333, 0.6667, 0.0699], ["N", 0.3333, 0.1667, 0.0699], ["N", 0.5, 0.5, 0.0699], ["N", 0.6667, 0.8333, 0.0699], ["N", 0.5, 0.0, 0.0699], ["N", 0.6667, 0.3333, 0.0699], ["N", 0.8333, 0.6667, 0.0699], ["N", 0.8333, 0.1667, 0.0699], ["Ga", 0.0, 0.5, 0.1121], ["Ga", 0.1667, 0.8333, 0.1121], ["Ga", 0.0, 0.0, 0.1121], ["Ga", 0.1667, 0.3333, 0.1121], ["Ga", 0.3333, 0.6667, 0.1121], ["Ga", 0.3333, 0.1667, 0.1121], ["Ga", 0.5, 0.5, 0.1121], ["Ga", 0.6667, 0.8333, 0.1121], ["Ga", 0.5, 0.0, 0.1121], ["Ga", 0.6667, 0.3333, 0.1121], ["Ga", 0.8333, 0.6667, 0.1121], ["Ga", 0.8333, 0.1667, 0.1121], ["N", 0.1667, 0.6667, 0.126], ["N", 0.3333, 1.0, 0.126], ["N", 0.1667, 0.1667, 0.126], ["N", 0.3333, 0.5, 0.126], ["N", 0.5, 0.8333, 0.126], ["N", 0.5, 0.3333, 0.126], ["N", 0.6667, 0.6667, 0.126], ["N", 0.8333, 1.0, 0.126], ["N", 0.6667, 0.1667, 0.126], ["N", 0.8333, 0.5, 0.126], ["N", 0.0, 0.8333, 0.126], ["N", 1.0, 0.3333, 0.126], ["Ga", 0.1667, 0.6667, 0.1682], ["Ga", 0.3333, 1.0, 0.1682], ["Ga", 0.1667, 0.1667, 0.1682], ["Ga", 0.3333, 0.5, 0.1682], ["Ga", 0.5, 0.8333, 0.1682], ["Ga", 0.5, 0.3333, 0.1682], ["Ga", 0.6667, 0.6667, 0.1682], ["Ga", 0.8333, 1.0, 0.1682], ["Ga", 0.6667, 0.1667, 0.1682], ["Ga", 0.8333, 0.5, 0.1682], ["Ga", 0.0, 0.8333, 0.1682], ["Ga", 1.0, 0.3333, 0.1682], ["N", 0.0, 0.5, 0.182], ["N", 0.1667, 0.8333, 0.182], ["N", 0.0, 0.0, 0.182], ["N", 0.1667, 0.3333, 0.182], ["N", 0.3333, 0.6667, 0.182], ["N", 0.3333, 0.1667, 0.182], ["N", 0.5, 0.5, 0.182], ["N", 0.6667, 0.8333, 0.182], ["N", 0.5, 0.0, 0.182], ["N", 0.6667, 0.3333, 0.182], ["N", 0.8333, 0.6667, 0.182], ["N", 0.8333, 0.1667, 0.182], ["Ga", 0.0, 0.5, 0.2243], ["Ga", 0.1667, 0.8333, 0.2243], ["Ga", 0.0, 0.0, 0.2243], ["Ga", 0.1667, 0.3333, 0.2243], ["Ga", 0.3333, 0.6667, 0.2243], ["Ga", 0.3333, 0.1667, 0.2243], ["Ga", 0.5, 0.5, 0.2243], ["Ga", 0.6667, 0.8333, 0.2243], ["Ga", 0.5, 0.0, 0.2243], ["Ga", 0.6667, 0.3333, 0.2243], ["Ga", 0.8333, 0.6667, 0.2243], ["Ga", 0.8333, 0.1667, 0.2243], ["N", 0.1667, 0.6667, 0.2381], ["N", 0.3333, 1.0, 0.2381], ["N", 0.1667, 0.1667, 0.2381], ["N", 0.3333, 0.5, 0.2381], ["N", 0.5, 0.8333, 0.2381], ["N", 0.5, 0.3333, 0.2381], ["N", 0.6667, 0.6667, 0.2381], ["N", 0.8333, 1.0, 0.2381], ["N", 0.6667, 0.1667, 0.2381], ["N", 0.8333, 0.5, 0.2381], ["N", 0.0, 0.8333, 0.2381], ["N", 1.0, 0.3333, 0.2381], ["H", 0.3333, 1.0, 0.2601], ["H", 0.1667, 0.1667, 0.2601], ["H", 0.3333, 0.5, 0.2601], ["H", 0.5, 0.8333, 0.2601], ["H", 0.6667, 0.6667, 0.2601], ["H", 0.6667, 0.1667, 0.2601], ["H", 0.8333, 0.5, 0.2601], ["H", 0.0, 0.8333, 0.2601], ["H", 1.0, 0.3333, 0.2601], ["La", 0.8124, 0.8704, 0.7601], ["O", 0.4677, 0.0935, 0.7237], ["O", 0.9599, 0.5053, 0.6473], ["O", 0.0334, 0.5852, 0.8104], ["Be", 0.7506, 0.8418, 0.8385], ["Be", 0.023, 0.3467, 0.9516], ["O", 0.0206, 0.2992, 0.9179], ["O", 0.4163, 0.5905, 0.8197], ["O", 0.8628, 0.0155, 0.9163], ["O", 0.7672, 0.7904, 0.8734], ["O", 0.7706, 0.4587, 0.9026], ["O", 0.1917, 0.1813, 0.9168], ["Be", 0.1768, 0.3145, 0.925], ["O", 0.1786, 0.3487, 0.9616], ["O", 0.3262, 0.177, 0.9607], ["La", 0.8401, 0.9529, 0.6752], ["O", 0.8348, 0.2998, 0.8648], ["O", 0.8849, 0.6748, 0.8386], ["Be", 0.6975, 0.2505, 0.8485], ["O", 0.0116, 0.5653, 0.8679], ["O", 0.7072, 0.7357, 0.8109], ["Be", 0.173, 0.0307, 0.8743], ["O", 0.2534, 0.018, 0.6853], ["La", 0.3635, 0.8772, 0.7495], ["Be", 0.4586, 0.4835, 0.9053], ["O", 0.8202, 0.3302, 0.6947], ["Be", 0.354, 0.5226, 0.6566], ["O", 0.6198, 0.8128, 0.6447], ["O", 0.9185, 0.9191, 0.8333], ["O", 0.6294, 0.9042, 0.8908], ["Be", 0.8311, 0.6843, 0.6772], ["Be", 0.7689, 0.9077, 0.8938], ["O", 0.0252, 0.0167, 0.9607], ["O", 0.0333, 0.4897, 0.9625], ["Be", 0.9767, 0.6077, 0.8389], ["O", 0.7821, 0.0499, 0.7896], ["Be", 0.1493, 0.1662, 0.7882], ["Be", 0.3337, 0.1939, 0.9076], ["O", 0.0393, 0.1427, 0.762], ["O", 0.9288, 0.7664, 0.7832], ["O", 0.5397, 0.0084, 0.9609], ["O", 0.3225, 0.0792, 0.8871], ["Be", 0.0751, 0.8488, 0.7157], ["O", 0.7956, 0.6997, 0.6434], ["Be", 0.4808, 0.3086, 0.9498], ["O", 0.5007, 0.5288, 0.6451], ["Be", 0.1027, 0.9223, 0.6649], ["Be", 0.6387, 0.5779, 0.9458], ["O", 0.2109, 0.8634, 0.7875], ["O", 0.4818, 0.3309, 0.9132], ["La", 0.6235, 0.1052, 0.6848], ["Be", 0.127, 0.7009, 0.7896], ["Be", 0.9228, 0.8097, 0.8587], ["O", 0.4974, 0.4639, 0.9618], ["Be", 0.092, 0.6091, 0.7363], ["O", 0.9376, 0.3064, 0.7832], ["O", 0.7971, 0.5349, 0.6883], ["La", 0.5543, 0.5001, 0.7129], ["La", 0.1814, 0.7628, 0.8893], ["O", 0.4291, 0.7, 0.7315], ["Be", 0.8778, 0.9642, 0.9468], ["Be", 0.6164, 0.3511, 0.8947], ["O", 0.4689, 0.2788, 0.6885], ["O", 0.5003, 0.5308, 0.8717], ["O", 0.066, 0.8738, 0.8749], ["Be", 0.812, 0.4255, 0.6651], ["Be", 0.6403, 0.6752, 0.6543], ["O", 0.0132, 0.6461, 0.9235], ["Be", 0.5375, 0.8154, 0.7096], ["Be", 0.8561, 0.159, 0.9275], ["O", 0.3747, 0.1649, 0.6409], ["O", 0.7987, 0.1202, 0.6496], ["O", 0.2687, 0.1988, 0.7277], ["Be", 0.4586, 0.2916, 0.7782], ["Be", 0.8409, 0.4632, 0.7107], ["La", 0.9581, 0.2925, 0.7314], ["O", 0.7023, 0.1424, 0.9184], ["O", 0.4603, 0.9736, 0.6443], ["O", 0.2087, 0.7817, 0.9608], ["O", 0.7316, 0.859, 0.9618], ["Be", 0.4753, 0.8191, 0.6549], ["O", 0.3889, 0.0955, 0.8304], ["Be", 0.0906, 0.6402, 0.9501], ["Be", 0.8603, 0.7559, 0.8136], ["La", 0.3946, 0.3404, 0.8395], ["O", 0.4367, 0.1206, 0.7789], ["Be", 0.8745, 0.4415, 0.8809], ["Be", 0.4446, 0.104, 0.8633], ["O", 0.5445, 0.813, 0.7821], ["Be", 0.3655, 0.14, 0.709], ["Be", 0.5531, 0.1979, 0.7504], ["Be", 0.2879, 0.5332, 0.72], ["O", 0.0505, 0.0183, 0.6468], ["La", 0.0321, 0.2616, 0.8678], ["O", 0.5632, 0.3529, 0.7509], ["O", 0.3763, 0.63, 0.9634], ["Be", 0.6359, 0.6528, 0.8848], ["O", 0.8812, 0.1998, 0.9615], ["La", 0.22, 0.2337, 0.676], ["O", 0.157, 0.1349, 0.8553], ["O", 0.0585, 0.1953, 0.8136], ["La", 0.7819, 0.4582, 0.7821], ["La", 0.1873, 0.4703, 0.7978], ["O", 0.6199, 0.873, 0.8344], ["Be", 0.6467, 0.9344, 0.8032], ["O", 0.1803, 0.6396, 0.7659], ["O", 0.3098, 0.2897, 0.7833], ["O", 0.2119, 0.3861, 0.6436], ["O", 0.7858, 0.6051, 0.9552], ["O", 0.1361, 0.5224, 0.7136], ["O", 0.3461, 0.4933, 0.6912], ["O", 0.2224, 0.4384, 0.8509], ["O", 0.984, 0.8171, 0.687], ["O", 0.5143, 0.0119, 0.8698], ["Be", 0.2934, 0.0245, 0.8023], ["Be", 0.3617, 0.5897, 0.8531], ["O", 0.3458, 0.6669, 0.6443], ["Be", 0.2791, 0.3078, 0.7509], ["O", 0.1464, 0.0313, 0.7995], ["O", 0.6028, 0.6282, 0.9179], ["La", 0.164, 0.6641, 0.6741], ["Be", 0.5182, 0.7045, 0.7574], ["O", 0.6254, 0.6591, 0.7521], ["La", 0.5293, 0.8176, 0.9376], ["O", 0.68, 0.2113, 0.8151], ["Be", 0.1739, 0.1207, 0.9478], ["Be", 0.5177, 0.8663, 0.8628], ["Be", 0.0964, 0.0926, 0.7335], ["O", 0.3181, 0.455, 0.918], ["O", 0.5539, 0.3516, 0.8063], ["O", 0.0169, 0.1226, 0.7064], ["O", 0.4521, 0.8406, 0.6873], ["O", 0.9199, 0.5109, 0.7393], ["O", 0.6949, 0.7061, 0.6879], ["O", 0.1812, 0.864, 0.6438], ["Be", 0.3344, 0.4824, 0.9512], ["Be", 0.6264, 0.1541, 0.9464], ["O", 0.2574, 0.4308, 0.7466], ["O", 0.6616, 0.3283, 0.6468], ["O", 0.6866, 0.9458, 0.7147], ["Be", 0.7609, 0.1904, 0.7871], ["Be", 0.524, 0.1861, 0.8096], ["Be", 0.0826, 0.8949, 0.7773], ["Be", 0.8547, 0.5664, 0.9276], ["Be", 0.6283, 0.0481, 0.8924], ["Be", 0.064, 0.0561, 0.8277], ["O", 0.3745, 0.7242, 0.8677], ["O", 0.6088, 0.2787, 0.9594], ["O", 0.58, 0.2718, 0.8653], ["O", 0.0625, 0.9345, 0.7416], ["Be", 0.5561, 0.7184, 0.8119], ["O", 0.1504, 0.7627, 0.7206], ["Be", 0.5089, 0.279, 0.6572], ["Be", 0.9476, 0.1685, 0.7896], ["Be", 0.3261, 0.0052, 0.6541], ["O", 0.7055, 0.2234, 0.758]]}, "structure_after_r2scan": {"lattice_angstrom": [[9.567, 5.524, 0.0], [-9.567, 5.524, 0.0], [0.0, 0.0, 46.316]], "sites_fractional": [["Ga", 0.9895, 0.5011, 0.6085], ["Ga", 0.1636, 0.8401, 0.6039], ["Ga", 0.0048, 0.0058, 0.6069], ["Ga", 0.1672, 0.3435, 0.6051], ["Ga", 0.3308, 0.6684, 0.6038], ["Ga", 0.3345, 0.1746, 0.6017], ["Ga", 0.4975, 0.506, 0.605], ["Ga", 0.6606, 0.8358, 0.6043], ["Ga", 0.4927, 0.0071, 0.6057], ["Ga", 0.6652, 0.3376, 0.606], ["Ga", 0.8272, 0.6728, 0.6057], ["Ga", 0.825, 0.1628, 0.6103], ["N", 0.1605, 0.6676, 0.5934], ["N", 0.3289, 0.0043, 0.5897], ["N", 0.1651, 0.1739, 0.5916], ["N", 0.3332, 0.5057, 0.59], ["N", 0.4953, 0.8408, 0.5916], ["N", 0.5029, 0.3424, 0.5911], ["N", 0.6617, 0.6709, 0.5905], ["N", 0.834, 0.0022, 0.5936], ["N", 0.665, 0.1701, 0.5929], ["N", 0.8288, 0.5053, 0.5923], ["N", 0.9962, 0.837, 0.5917], ["N", 0.992, 0.3338, 0.5944], ["Ga", 0.165, 0.6659, 0.5502], ["Ga", 0.3334, 0.0001, 0.5486], ["Ga", 0.1657, 0.1674, 0.5495], ["Ga", 0.3338, 0.5004, 0.5489], ["Ga", 0.4996, 0.8346, 0.5496], ["Ga", 0.5017, 0.3355, 0.5493], ["Ga", 0.6661, 0.667, 0.5493], ["Ga", 0.834, 0.001, 0.5507], ["Ga", 0.6671, 0.1671, 0.5505], ["Ga", 0.8328, 0.5008, 0.5502], ["Ga", 0.999, 0.8339, 0.5497], ["Ga", 0.9977, 0.3329, 0.5512], ["N", 0.0, 0.5, 0.5359], ["N", 0.1667, 0.8333, 0.5359], ["N", 0.0, 0.0, 0.5359], ["N", 0.1667, 0.3333, 0.5359], ["N", 0.3333, 0.6667, 0.5359], ["N", 0.3333, 0.1667, 0.5359], ["N", 0.5, 0.5, 0.5359], ["N", 0.6667, 0.8333, 0.5359], ["N", 0.5, 0.0, 0.5359], ["N", 0.6667, 0.3333, 0.5359], ["N", 0.8333, 0.6667, 0.5359], ["N", 0.8333, 0.1667, 0.5359], ["Ga", 0.0, 0.5, 0.4936], ["Ga", 0.1667, 0.8333, 0.4936], ["Ga", 0.0, 0.0, 0.4936], ["Ga", 0.1667, 0.3333, 0.4936], ["Ga", 0.3333, 0.6667, 0.4936], ["Ga", 0.3333, 0.1667, 0.4936], ["Ga", 0.5, 0.5, 0.4936], ["Ga", 0.6667, 0.8333, 0.4936], ["Ga", 0.5, 0.0, 0.4936], ["Ga", 0.6667, 0.3333, 0.4936], ["Ga", 0.8333, 0.6667, 0.4936], ["Ga", 0.8333, 0.1667, 0.4936], ["N", 0.1667, 0.6667, 0.4798], ["N", 0.3333, 1.0, 0.4798], ["N", 0.1667, 0.1667, 0.4798], ["N", 0.3333, 0.5, 0.4798], ["N", 0.5, 0.8333, 0.4798], ["N", 0.5, 0.3333, 0.4798], ["N", 0.6667, 0.6667, 0.4798], ["N", 0.8333, 1.0, 0.4798], ["N", 0.6667, 0.1667, 0.4798], ["N", 0.8333, 0.5, 0.4798], ["N", 0.0, 0.8333, 0.4798], ["N", 1.0, 0.3333, 0.4798], ["Ga", 0.1667, 0.6667, 0.4376], ["Ga", 0.3333, 1.0, 0.4376], ["Ga", 0.1667, 0.1667, 0.4376], ["Ga", 0.3333, 0.5, 0.4376], ["Ga", 0.5, 0.8333, 0.4376], ["Ga", 0.5, 0.3333, 0.4376], ["Ga", 0.6667, 0.6667, 0.4376], ["Ga", 0.8333, 1.0, 0.4376], ["Ga", 0.6667, 0.1667, 0.4376], ["Ga", 0.8333, 0.5, 0.4376], ["Ga", 0.0, 0.8333, 0.4376], ["Ga", 1.0, 0.3333, 0.4376], ["N", 0.0, 0.5, 0.4237], ["N", 0.1667, 0.8333, 0.4237], ["N", 0.0, 0.0, 0.4237], ["N", 0.1667, 0.3333, 0.4237], ["N", 0.3333, 0.6667, 0.4237], ["N", 0.3333, 0.1667, 0.4237], ["N", 0.5, 0.5, 0.4237], ["N", 0.6667, 0.8333, 0.4237], ["N", 0.5, 0.0, 0.4237], ["N", 0.6667, 0.3333, 0.4237], ["N", 0.8333, 0.6667, 0.4237], ["N", 0.8333, 0.1667, 0.4237], ["Ga", 0.0, 0.5, 0.3815], ["Ga", 0.1667, 0.8333, 0.3815], ["Ga", 0.0, 0.0, 0.3815], ["Ga", 0.1667, 0.3333, 0.3815], ["Ga", 0.3333, 0.6667, 0.3815], ["Ga", 0.3333, 0.1667, 0.3815], ["Ga", 0.5, 0.5, 0.3815], ["Ga", 0.6667, 0.8333, 0.3815], ["Ga", 0.5, 0.0, 0.3815], ["Ga", 0.6667, 0.3333, 0.3815], ["Ga", 0.8333, 0.6667, 0.3815], ["Ga", 0.8333, 0.1667, 0.3815], ["N", 0.1667, 0.6667, 0.3677], ["N", 0.3333, 1.0, 0.3677], ["N", 0.1667, 0.1667, 0.3677], ["N", 0.3333, 0.5, 0.3677], ["N", 0.5, 0.8333, 0.3677], ["N", 0.5, 0.3333, 0.3677], ["N", 0.6667, 0.6667, 0.3677], ["N", 0.8333, 1.0, 0.3677], ["N", 0.6667, 0.1667, 0.3677], ["N", 0.8333, 0.5, 0.3677], ["N", 0.0, 0.8333, 0.3677], ["N", 1.0, 0.3333, 0.3677], ["H", 0.3333, 1.0, 0.3456], ["H", 0.1667, 0.1667, 0.3456], ["H", 0.3333, 0.5, 0.3456], ["H", 0.5, 0.8333, 0.3456], ["H", 0.6667, 0.6667, 0.3456], ["H", 0.6667, 0.1667, 0.3456], ["H", 0.8333, 0.5, 0.3456], ["H", 0.0, 0.8333, 0.3456], ["H", 1.0, 0.3333, 0.3456], ["Ga", 0.0057, 0.4941, 0.0017], ["Ga", 0.1753, 0.825, 0.9972], ["Ga", 0.0047, 0.9958, 0.0007], ["Ga", 0.1688, 0.3283, 0.0016], ["Ga", 0.3351, 0.6585, 0.0003], ["Ga", 0.3347, 0.1622, 0.0005], ["Ga", 0.4992, 0.4927, 0.0028], ["Ga", 0.678, 0.8346, 0.0014], ["Ga", 0.5052, 0.0002, 0.9999], ["Ga", 0.6638, 0.3257, 0.9991], ["Ga", 0.8299, 0.656, 0.9962], ["Ga", 0.8405, 0.1668, 0.0005], ["N", 0.1718, 0.6618, 0.0149], ["N", 0.3352, 0.9953, 0.0129], ["N", 0.1691, 0.1621, 0.0146], ["N", 0.3345, 0.4936, 0.0155], ["N", 0.5047, 0.8307, 0.0128], ["N", 0.501, 0.327, 0.015], ["N", 0.6699, 0.6622, 0.0135], ["N", 0.8413, 0.0011, 0.0149], ["N", 0.6723, 0.1652, 0.014], ["N", 0.8338, 0.4939, 0.0121], ["N", 0.0013, 0.8231, 0.0109], ["N", 0.0047, 0.3297, 0.0156], ["Ga", 0.1676, 0.6666, 0.0562], ["Ga", 0.3331, 0.9989, 0.0554], ["Ga", 0.167, 0.1664, 0.0564], ["Ga", 0.333, 0.4994, 0.0568], ["Ga", 0.5004, 0.8331, 0.0555], ["Ga", 0.5001, 0.332, 0.0565], ["Ga", 0.6679, 0.6663, 0.0559], ["Ga", 0.8348, 0.0011, 0.0564], ["Ga", 0.6676, 0.1669, 0.0558], ["Ga", 0.8329, 0.4994, 0.0551], ["Ga", 0.0, 0.8307, 0.0546], ["Ga", 0.0005, 0.3329, 0.0568], ["N", 0.0, 0.5, 0.0699], ["N", 0.1667, 0.8333, 0.0699], ["N", 0.0, 0.0, 0.0699], ["N", 0.1667, 0.3333, 0.0699], ["N", 0.3333, 0.6667, 0.0699], ["N", 0.3333, 0.1667, 0.0699], ["N", 0.5, 0.5, 0.0699], ["N", 0.6667, 0.8333, 0.0699], ["N", 0.5, 0.0, 0.0699], ["N", 0.6667, 0.3333, 0.0699], ["N", 0.8333, 0.6667, 0.0699], ["N", 0.8333, 0.1667, 0.0699], ["Ga", 0.0, 0.5, 0.1121], ["Ga", 0.1667, 0.8333, 0.1121], ["Ga", 0.0, 0.0, 0.1121], ["Ga", 0.1667, 0.3333, 0.1121], ["Ga", 0.3333, 0.6667, 0.1121], ["Ga", 0.3333, 0.1667, 0.1121], ["Ga", 0.5, 0.5, 0.1121], ["Ga", 0.6667, 0.8333, 0.1121], ["Ga", 0.5, 0.0, 0.1121], ["Ga", 0.6667, 0.3333, 0.1121], ["Ga", 0.8333, 0.6667, 0.1121], ["Ga", 0.8333, 0.1667, 0.1121], ["N", 0.1667, 0.6667, 0.126], ["N", 0.3333, 1.0, 0.126], ["N", 0.1667, 0.1667, 0.126], ["N", 0.3333, 0.5, 0.126], ["N", 0.5, 0.8333, 0.126], ["N", 0.5, 0.3333, 0.126], ["N", 0.6667, 0.6667, 0.126], ["N", 0.8333, 1.0, 0.126], ["N", 0.6667, 0.1667, 0.126], ["N", 0.8333, 0.5, 0.126], ["N", 0.0, 0.8333, 0.126], ["N", 1.0, 0.3333, 0.126], ["Ga", 0.1667, 0.6667, 0.1682], ["Ga", 0.3333, 1.0, 0.1682], ["Ga", 0.1667, 0.1667, 0.1682], ["Ga", 0.3333, 0.5, 0.1682], ["Ga", 0.5, 0.8333, 0.1682], ["Ga", 0.5, 0.3333, 0.1682], ["Ga", 0.6667, 0.6667, 0.1682], ["Ga", 0.8333, 1.0, 0.1682], ["Ga", 0.6667, 0.1667, 0.1682], ["Ga", 0.8333, 0.5, 0.1682], ["Ga", 0.0, 0.8333, 0.1682], ["Ga", 1.0, 0.3333, 0.1682], ["N", 0.0, 0.5, 0.182], ["N", 0.1667, 0.8333, 0.182], ["N", 0.0, 0.0, 0.182], ["N", 0.1667, 0.3333, 0.182], ["N", 0.3333, 0.6667, 0.182], ["N", 0.3333, 0.1667, 0.182], ["N", 0.5, 0.5, 0.182], ["N", 0.6667, 0.8333, 0.182], ["N", 0.5, 0.0, 0.182], ["N", 0.6667, 0.3333, 0.182], ["N", 0.8333, 0.6667, 0.182], ["N", 0.8333, 0.1667, 0.182], ["Ga", 0.0, 0.5, 0.2243], ["Ga", 0.1667, 0.8333, 0.2243], ["Ga", 0.0, 0.0, 0.2243], ["Ga", 0.1667, 0.3333, 0.2243], ["Ga", 0.3333, 0.6667, 0.2243], ["Ga", 0.3333, 0.1667, 0.2243], ["Ga", 0.5, 0.5, 0.2243], ["Ga", 0.6667, 0.8333, 0.2243], ["Ga", 0.5, 0.0, 0.2243], ["Ga", 0.6667, 0.3333, 0.2243], ["Ga", 0.8333, 0.6667, 0.2243], ["Ga", 0.8333, 0.1667, 0.2243], ["N", 0.1667, 0.6667, 0.2381], ["N", 0.3333, 1.0, 0.2381], ["N", 0.1667, 0.1667, 0.2381], ["N", 0.3333, 0.5, 0.2381], ["N", 0.5, 0.8333, 0.2381], ["N", 0.5, 0.3333, 0.2381], ["N", 0.6667, 0.6667, 0.2381], ["N", 0.8333, 1.0, 0.2381], ["N", 0.6667, 0.1667, 0.2381], ["N", 0.8333, 0.5, 0.2381], ["N", 0.0, 0.8333, 0.2381], ["N", 1.0, 0.3333, 0.2381], ["H", 0.3333, 1.0, 0.2601], ["H", 0.1667, 0.1667, 0.2601], ["H", 0.3333, 0.5, 0.2601], ["H", 0.5, 0.8333, 0.2601], ["H", 0.6667, 0.6667, 0.2601], ["H", 0.6667, 0.1667, 0.2601], ["H", 0.8333, 0.5, 0.2601], ["H", 0.0, 0.8333, 0.2601], ["H", 1.0, 0.3333, 0.2601], ["La", 0.7996, 0.8834, 0.7598], ["O", 0.4569, 0.0966, 0.7235], ["O", 0.9607, 0.5138, 0.6476], ["O", 0.0094, 0.5957, 0.8105], ["Be", 0.7476, 0.8684, 0.8404], ["Be", 0.0244, 0.3485, 0.9516], ["O", 0.0199, 0.2992, 0.9176], ["O", 0.4132, 0.6134, 0.8231], ["O", 0.8485, 0.0159, 0.918], ["O", 0.7534, 0.7988, 0.8751], ["O", 0.7552, 0.4889, 0.9003], ["O", 0.187, 0.1725, 0.9161], ["Be", 0.1723, 0.3104, 0.9232], ["O", 0.1775, 0.3482, 0.9611], ["O", 0.3222, 0.1772, 0.9606], ["La", 0.8314, 0.9574, 0.6761], ["O", 0.8154, 0.3197, 0.8645], ["O", 0.9025, 0.7277, 0.8399], ["Be", 0.6651, 0.233, 0.8506], ["O", 0.9968, 0.589, 0.8684], ["O", 0.7069, 0.7609, 0.8132], ["Be", 0.163, 0.0708, 0.8819], ["O", 0.2458, 0.0294, 0.685], ["La", 0.3544, 0.8936, 0.753], ["Be", 0.4593, 0.48, 0.9077], ["O", 0.816, 0.3362, 0.6945], ["Be", 0.349, 0.5229, 0.6566], ["O", 0.6202, 0.8078, 0.644], ["O", 0.9099, 0.9755, 0.842], ["O", 0.6209, 0.9251, 0.8905], ["Be", 0.83, 0.6903, 0.6775], ["Be", 0.758, 0.9199, 0.8938], ["O", 0.0194, 0.0151, 0.9606], ["O", 0.0359, 0.4917, 0.9626], ["Be", 0.9706, 0.6367, 0.8394], ["O", 0.7803, 0.0628, 0.7898], ["Be", 0.1439, 0.182, 0.7894], ["Be", 0.3397, 0.1957, 0.9099], ["O", 0.0362, 0.159, 0.7627], ["O", 0.9145, 0.7774, 0.7832], ["O", 0.5377, 0.0161, 0.9607], ["O", 0.3202, 0.0827, 0.8882], ["Be", 0.0676, 0.8594, 0.7168], ["O", 0.7951, 0.6986, 0.6434], ["Be", 0.481, 0.3147, 0.9506], ["O", 0.4982, 0.5288, 0.6453], ["Be", 0.0956, 0.931, 0.665], ["Be", 0.6312, 0.5888, 0.9478], ["O", 0.1927, 0.8741, 0.7894], ["O", 0.4766, 0.3358, 0.9157], ["La", 0.6141, 0.1134, 0.6843], ["Be", 0.1074, 0.7109, 0.79], ["Be", 0.9201, 0.8516, 0.8616], ["O", 0.4908, 0.4675, 0.9626], ["Be", 0.086, 0.6243, 0.7363], ["O", 0.9271, 0.3195, 0.783], ["O", 0.7972, 0.5425, 0.6883], ["La", 0.5485, 0.5082, 0.7137], ["La", 0.1606, 0.7904, 0.8921], ["O", 0.4165, 0.7145, 0.7323], ["Be", 0.8695, 0.9619, 0.9473], ["Be", 0.5983, 0.396, 0.8892], ["O", 0.4646, 0.2864, 0.6888], ["O", 0.5358, 0.5104, 0.876], ["O", 0.0509, 0.9113, 0.8815], ["Be", 0.8107, 0.4347, 0.6651], ["Be", 0.6417, 0.673, 0.654], ["O", 0.9969, 0.6438, 0.9251], ["Be", 0.5286, 0.827, 0.7108], ["Be", 0.854, 0.1626, 0.9284], ["O", 0.3622, 0.1848, 0.641], ["O", 0.7901, 0.1187, 0.6491], ["O", 0.2597, 0.2075, 0.7278], ["Be", 0.4504, 0.2992, 0.7772], ["Be", 0.8366, 0.4691, 0.7108], ["La", 0.9598, 0.3083, 0.7313], ["O", 0.7085, 0.1612, 0.9194], ["O", 0.4556, 0.0099, 0.6448], ["O", 0.1989, 0.7852, 0.9599], ["O", 0.7237, 0.8581, 0.9624], ["Be", 0.4795, 0.7926, 0.6561], ["O", 0.3767, 0.1037, 0.8303], ["Be", 0.0821, 0.6395, 0.95], ["Be", 0.844, 0.7561, 0.8128], ["La", 0.3978, 0.3622, 0.8388], ["O", 0.4241, 0.1292, 0.7782], ["Be", 0.8552, 0.4643, 0.8794], ["Be", 0.4374, 0.1245, 0.863], ["O", 0.5373, 0.8291, 0.7828], ["Be", 0.3593, 0.1481, 0.7088], ["Be", 0.5442, 0.2043, 0.7497], ["Be", 0.2809, 0.5457, 0.7198], ["O", 0.0407, 0.0237, 0.647], ["La", 0.0146, 0.2943, 0.8663], ["O", 0.5567, 0.3586, 0.7499], ["O", 0.3695, 0.6325, 0.9623], ["Be", 0.6477, 0.6542, 0.888], ["O", 0.8835, 0.204, 0.962], ["La", 0.2105, 0.2391, 0.6765], ["O", 0.1657, 0.1738, 0.8577], ["O", 0.0606, 0.2249, 0.8139], ["La", 0.7773, 0.4518, 0.7829], ["La", 0.1768, 0.4844, 0.7975], ["O", 0.6128, 0.893, 0.8346], ["Be", 0.6409, 0.954, 0.8036], ["O", 0.1673, 0.6528, 0.7669], ["O", 0.304, 0.3026, 0.7828], ["O", 0.2091, 0.3887, 0.6432], ["O", 0.7769, 0.6112, 0.9562], ["O", 0.1327, 0.5405, 0.713], ["O", 0.3424, 0.5035, 0.6914], ["O", 0.1943, 0.4851, 0.8495], ["O", 0.9798, 0.8258, 0.6874], ["O", 0.5502, 0.068, 0.8659], ["Be", 0.272, 0.032, 0.8046], ["Be", 0.3314, 0.6318, 0.85], ["O", 0.3426, 0.6647, 0.6443], ["Be", 0.2644, 0.3153, 0.7508], ["O", 0.1292, 0.0438, 0.8021], ["O", 0.5931, 0.6382, 0.92], ["La", 0.1651, 0.6839, 0.6743], ["Be", 0.5071, 0.719, 0.7581], ["O", 0.6108, 0.6692, 0.753], ["La", 0.5239, 0.8248, 0.9369], ["O", 0.6633, 0.2075, 0.8141], ["Be", 0.1685, 0.1175, 0.9479], ["Be", 0.5195, 0.8999, 0.8616], ["Be", 0.0875, 0.102, 0.7342], ["O", 0.3131, 0.4526, 0.9168], ["O", 0.5473, 0.3587, 0.805], ["O", 0.0056, 0.1295, 0.7072], ["O", 0.4578, 0.846, 0.6847], ["O", 0.9147, 0.52, 0.7393], ["O", 0.6932, 0.7096, 0.6878], ["O", 0.1766, 0.8769, 0.6435], ["Be", 0.3282, 0.4834, 0.9504], ["Be", 0.6261, 0.1647, 0.9466], ["O", 0.2403, 0.4371, 0.7457], ["O", 0.6577, 0.3386, 0.6469], ["O", 0.6797, 0.9501, 0.7165], ["Be", 0.747, 0.1918, 0.7866], ["Be", 0.5108, 0.1905, 0.8089], ["Be", 0.0676, 0.9073, 0.7788], ["Be", 0.8394, 0.5751, 0.9275], ["Be", 0.6377, 0.0765, 0.8925], ["Be", 0.0601, 0.0891, 0.8318], ["O", 0.3655, 0.7682, 0.8661], ["O", 0.6076, 0.2857, 0.9604], ["O", 0.5596, 0.2923, 0.863], ["O", 0.0526, 0.9453, 0.7424], ["Be", 0.5523, 0.7412, 0.8143], ["O", 0.1472, 0.7784, 0.7215], ["Be", 0.5032, 0.2934, 0.6571], ["Be", 0.944, 0.1855, 0.7899], ["Be", 0.3202, 0.0246, 0.6535], ["O", 0.6931, 0.2221, 0.7573]]}, "definitions": "The barrier for holes is the channel's valence edge less the insulator's, and that for electrons is the insulator's conduction edge less the channel's. By our own rule, the glass's valence edge passes over one filled level for every 20 anions, which in oxides usually puts it 0.2 to 0.7 eV under the highest, and with nitrogen can put it further. Its conduction edge passes over up to as many empty levels that are spread over fewer than ten atoms.", "run_times": ["r²SCAN and HSE06 on the channel's crystal (4 atoms): 11 s on 16 vCPUs (Intel Xeon).", "melt, quench and vibrations of the glass with PET-MAD, 6 runs (126 atoms): 3,064 to 4,142 s each on 4 vCPUs (AMD EPYC).", "r²SCAN relaxation of the glass in the DFT code, 6 runs (126 atoms): 111 to 193 s each on 16 vCPUs (AMD EPYC, Intel Xeon).", "levels of the glass in the DFT code, once with HSE06 and twice with dielectric-dependent PBE0, 6 runs (126 atoms): 184 to 277 s each on 16 vCPUs (AMD EPYC, Intel Xeon).", "melt and quench of the insulator on the channel with PET-MAD, 10 runs (324 atoms): 1,222 to 2,664 s each on 16 vCPUs (AMD EPYC, Intel Xeon).", "r²SCAN relaxation of the stack in the DFT code, 10 runs (414 atoms): 381 to 1,903 s each on 16 vCPUs (Intel Xeon)."]}